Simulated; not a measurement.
{"material": "amorphous Al₂Ca₂O₅ on Si", "family": "amorphous insulators on silicon, germanium and other cubic channels", "design": {"channel": "Si", "host": "Al", "guest": "Ca", "share": 0.5, "nitrogen": 0}, "what": "one cell of amorphous Al₂Ca₂O₅", "formula": "Al26Ca26O65", "method": "Quenched from the melt with the learned potential PET-MAD, which also gave the vibrations, and relaxed with its cell in r²SCAN (our DFT code). The gap with vibrations is from one snapshot, so its difference from the gap at rest is noisy. A gap is at Γ. It passes over one filled level for every 20 anions, and up to as many empty ones that are spread over fewer than ten atoms. Our DFT code is version 0.2.0, and VASP is version 6.6.1, in our patched build r10. PET-MAD gives forces in two ways, as the gradient of its energy and by a quicker direct prediction, which needn't agree with it. This cell was quenched with the gradient, and the glasses in the method's own check against measurements with the direct forces. The optical permittivity is from r²SCAN in VASP.", "check_against_measurements": {"summary": "This method failed its check, against internal photoemission from one group on 12 channels and photoemission from seven groups on silicon. Between channels, a change in the insulator's conduction edge over the channel's valence edge was 0.68 eV off (root mean square), where 0.5 was allowed and predicting no change gives 0.70. A change of insulator was 0.69 eV off for electrons, against 0.64, and 0.87 for holes, against 0.92. Without silica, both were about twice as far off as predicting no change. Against internal photoemission, the conduction edges of insulators other than silica lay 0.5 eV too low on silicon, on average, and 0.5 eV too high on germanium. Barriers for holes were 0.7 eV too high on average, and Al₂O₃'s and HfO₂'s on silicon 0.9 to 2.3 eV too high. Nine of the alloy channels weren't compared, SiGe among them. The channel's gap, which the barrier for electrons subtracts, is unchecked, as are the density, the permittivity and the bonds.", "properties": {}}, "caveats": ["By our own rule, a cell is partly crystallised if its cations' strongest Bragg peak is over half a perfect crystal's. Glassy ones have 0.15 to 0.4 of it, and some lie between.", "The hybrid's gaps of these glasses can miss those of real films by about 2 eV either way. Silica's is 9.9 eV against a measured 8.9 (Afanas'ev and Stesmans, 2000)."], "quench_ps": 14.4, "partly_crystallised": false, "density_g_cm3": 2.836, "optical_permittivity_zz": 2.819, "gap_ev": {"r2scan": 4.028, "hse06": 5.032, "dielectric_dependent_pbe0": 6.735, "dielectric_dependent_pbe0_with_vibrations": 6.429}, "cations": {"Al": {"anions_around": 4.115, "median_bond_angstrom": 1.769}, "Ca": {"anions_around": 5.654, "median_bond_angstrom": 2.369}}, "largest_force_left_ev_angstrom": 0.031, "structure_from_learned_potential": {"lattice_angstrom": [[11.798, 0.0, 0.0], [0.0, 11.798, 0.0], [0.0, 0.0, 11.798]], "sites_fractional": [["O", 0.9992, 0.4147, 0.199], ["Al", 0.2619, 0.5906, 0.3908], ["Ca", 0.874, 0.5418, 0.1247], ["O", 0.5083, 0.4217, 0.967], ["Al", 0.0158, 0.291, 0.1198], ["O", 0.0903, 0.301, 0.5967], ["Ca", 0.2766, 0.2084, 0.278], ["Ca", 0.8276, 0.1062, 0.2802], ["Ca", 0.5628, 0.2982, 0.8164], ["Ca", 0.4015, 0.0652, 0.8598], ["O", 0.3308, 0.8488, 0.1597], ["Al", 0.4448, 0.2933, 0.0306], ["O", 0.1095, 0.2792, 0.3724], ["Ca", 0.5933, 0.8318, 0.5067], ["O", 0.8491, 0.6041, 0.6289], ["O", 0.1723, 0.0593, 0.9579], ["Al", 0.3741, 0.1917, 0.6256], ["Al", 0.073, 0.9799, 0.8768], ["O", 0.9437, 0.9844, 0.9518], ["Ca", 0.61, 0.3251, 0.2636], ["O", 0.3685, 0.8829, 0.4896], ["O", 0.399, 0.8915, 0.8026], ["O", 0.6911, 0.5927, 0.9719], ["O", 0.9258, 0.1778, 0.1471], ["O", 0.9111, 0.4068, 0.7745], ["Ca", 0.6995, 0.499, 0.5527], ["O", 0.3424, 0.6415, 0.8274], ["O", 0.1008, 0.6503, 0.712], ["Ca", 0.0116, 0.4894, 0.6201], ["O", 0.7315, 0.0486, 0.9993], ["O", 0.5265, 0.736, 0.6672], ["Ca", 0.1642, 0.2528, 0.7704], ["O", 0.2761, 0.1017, 0.6966], ["O", 0.1643, 0.8778, 0.6284], ["O", 0.588, 0.7266, 0.3426], ["O", 0.907, 0.1627, 0.4533], ["Ca", 0.8761, 0.9525, 0.5102], ["Al", 0.6145, 0.4913, 0.0533], ["Ca", 0.3454, 0.5076, 0.1638], ["O", 0.5559, 0.765, 0.9021], ["Ca", 0.8038, 0.044, 0.7984], ["Ca", 0.711, 0.8197, 0.2348], ["Al", 0.5983, 0.0748, 0.0676], ["Al", 0.069, 0.4222, 0.3296], ["O", 0.1052, 0.0682, 0.5146], ["Al", 0.2101, 0.76, 0.1792], ["Al", 0.786, 0.3419, 0.7312], ["Ca", 0.167, 0.8981, 0.4261], ["O", 0.138, 0.4341, 0.8351], ["O", 0.2588, 0.5575, 0.5338], ["O", 0.1502, 0.2295, 0.1257], ["O", 0.67, 0.4457, 0.745], ["Al", 0.9612, 0.8249, 0.2426], ["O", 0.4984, 0.9662, 0.0674], ["O", 0.7688, 0.7913, 0.5347], ["Al", 0.6133, 0.062, 0.3547], ["Al", 0.8206, 0.7486, 0.6654], ["O", 0.2814, 0.0176, 0.319], ["O", 0.4022, 0.5929, 0.3368], ["O", 0.3276, 0.2511, 0.9394], ["O", 0.748, 0.2309, 0.8196], ["Al", 0.777, 0.2043, 0.5125], ["Al", 0.1538, 0.0267, 0.648], ["O", 0.3372, 0.11, 0.1205], ["Al", 0.3938, 0.0216, 0.4303], ["Al", 0.6016, 0.0636, 0.6335], ["O", 0.7598, 0.7437, 0.8025], ["O", 0.5428, 0.5584, 0.1641], ["O", 0.4227, 0.3269, 0.1737], ["O", 0.747, 0.0949, 0.6112], ["Ca", 0.906, 0.6741, 0.4335], ["O", 0.9832, 0.8504, 0.3873], ["Ca", 0.2621, 0.5139, 0.7193], ["O", 0.885, 0.9422, 0.1806], ["Al", 0.0037, 0.4267, 0.8921], ["Al", 0.0481, 0.2043, 0.4885], ["O", 0.7872, 0.332, 0.5836], ["Ca", 0.8176, 0.5645, 0.825], ["Ca", 0.1387, 0.6443, 0.9117], ["O", 0.9349, 0.8435, 0.6767], ["O", 0.5435, 0.0305, 0.5], ["Al", 0.5367, 0.8416, 0.7734], ["O", 0.1109, 0.8378, 0.8547], ["Al", 0.0711, 0.7953, 0.7146], ["Al", 0.2419, 0.1695, 0.0282], ["O", 0.9729, 0.3151, 0.9802], ["Al", 0.6955, 0.7397, 0.9377], ["O", 0.7588, 0.818, 0.0409], ["Al", 0.8315, 0.9457, 0.0397], ["O", 0.2419, 0.6562, 0.0788], ["O", 0.9628, 0.5567, 0.9532], ["O", 0.6783, 0.1973, 0.4012], ["O", 0.5462, 0.1911, 0.9849], ["Ca", 0.7915, 0.2427, 0.0125], ["O", 0.2132, 0.4695, 0.3157], ["O", 0.7172, 0.3983, 0.1085], ["Ca", 0.0574, 0.0338, 0.1228], ["O", 0.0871, 0.8406, 0.1663], ["O", 0.5041, 0.1589, 0.6962], ["O", 0.054, 0.0622, 0.754], ["O", 0.6236, 0.956, 0.7347], ["Ca", 0.2499, 0.3639, 0.4978], ["O", 0.2173, 0.721, 0.3275], ["O", 0.8745, 0.7032, 0.2411], ["Al", 0.5503, 0.5854, 0.3121], ["O", 0.3621, 0.1708, 0.4767], ["O", 0.625, 0.4802, 0.3822], ["Al", 0.3904, 0.9865, 0.1802], ["O", 0.9998, 0.5075, 0.4285], ["Ca", 0.3288, 0.7758, 0.6597], ["O", 0.4863, 0.9896, 0.3037], ["Ca", 0.5236, 0.5918, 0.812], ["O", 0.6397, 0.1249, 0.2041], ["Ca", 0.3775, 0.7866, 0.9709], ["Ca", 0.4076, 0.7903, 0.3276], ["O", 0.3361, 0.3302, 0.6663], ["O", 0.7243, 0.9628, 0.3656]]}, "structure_after_r2scan": {"lattice_angstrom": [[11.912, -0.06, -0.151], [-0.06, 11.632, -0.094], [-0.151, -0.094, 11.765]], "sites_fractional": [["O", 0.001, 0.4144, 0.2016], ["Al", 0.2701, 0.5927, 0.3896], ["Ca", 0.8743, 0.5393, 0.1268], ["O", 0.5052, 0.4194, 0.9668], ["Al", 0.0171, 0.2886, 0.1217], ["O", 0.0943, 0.3037, 0.6014], ["Ca", 0.2795, 0.2153, 0.2804], ["Ca", 0.8274, 0.1076, 0.2809], ["Ca", 0.5622, 0.2992, 0.8193], ["Ca", 0.4023, 0.0649, 0.8575], ["O", 0.3268, 0.8512, 0.1544], ["Al", 0.4418, 0.2893, 0.031], ["O", 0.1107, 0.278, 0.3761], ["Ca", 0.5971, 0.8354, 0.5084], ["O", 0.8436, 0.6027, 0.6309], ["O", 0.1701, 0.049, 0.9689], ["Al", 0.3738, 0.1943, 0.6276], ["Al", 0.0694, 0.9759, 0.8802], ["O", 0.9404, 0.9814, 0.9515], ["Ca", 0.6119, 0.327, 0.2614], ["O", 0.3699, 0.8868, 0.4868], ["O", 0.4006, 0.8908, 0.7934], ["O", 0.6857, 0.5913, 0.9645], ["O", 0.9271, 0.1748, 0.149], ["O", 0.9063, 0.4049, 0.7792], ["Ca", 0.6891, 0.5028, 0.5568], ["O", 0.3414, 0.6419, 0.8262], ["O", 0.0955, 0.6428, 0.7084], ["Ca", 0.9967, 0.4792, 0.6217], ["O", 0.7289, 0.0449, 0.9984], ["O", 0.5276, 0.7296, 0.662], ["Ca", 0.1706, 0.2544, 0.7763], ["O", 0.2779, 0.1031, 0.6974], ["O", 0.1666, 0.873, 0.6288], ["O", 0.5875, 0.7317, 0.3429], ["O", 0.9086, 0.1644, 0.457], ["Ca", 0.8804, 0.9537, 0.5106], ["Al", 0.6138, 0.492, 0.051], ["Ca", 0.3475, 0.5091, 0.1588], ["O", 0.5558, 0.7669, 0.8971], ["Ca", 0.7986, 0.0398, 0.7992], ["Ca", 0.7136, 0.8168, 0.2375], ["Al", 0.5964, 0.0712, 0.0637], ["Al", 0.0726, 0.4222, 0.3327], ["O", 0.1046, 0.0664, 0.5181], ["Al", 0.2094, 0.7592, 0.177], ["Al", 0.781, 0.3401, 0.7324], ["Ca", 0.1702, 0.8992, 0.4245], ["O", 0.1346, 0.4351, 0.8432], ["O", 0.2753, 0.5696, 0.5351], ["O", 0.1508, 0.2284, 0.128], ["O", 0.6673, 0.4442, 0.7453], ["Al", 0.961, 0.8211, 0.2445], ["O", 0.4914, 0.9653, 0.0598], ["O", 0.7707, 0.7923, 0.5341], ["Al", 0.6144, 0.0636, 0.3516], ["Al", 0.8209, 0.7501, 0.6664], ["O", 0.2803, 0.0211, 0.3157], ["O", 0.4051, 0.5942, 0.3305], ["O", 0.321, 0.2479, 0.9392], ["O", 0.7435, 0.2287, 0.8209], ["Al", 0.7798, 0.2075, 0.5124], ["Al", 0.1556, 0.0239, 0.6515], ["O", 0.3439, 0.1193, 0.1223], ["Al", 0.3948, 0.0263, 0.4272], ["Al", 0.6021, 0.0687, 0.6304], ["O", 0.7626, 0.7502, 0.8039], ["O", 0.5461, 0.5645, 0.1602], ["O", 0.427, 0.3314, 0.1734], ["O", 0.7466, 0.0996, 0.6112], ["Ca", 0.9084, 0.6721, 0.4378], ["O", 0.9858, 0.8491, 0.3896], ["Ca", 0.2522, 0.5165, 0.7203], ["O", 0.8867, 0.9406, 0.1833], ["Al", 0.0011, 0.4246, 0.8962], ["Al", 0.0508, 0.2044, 0.4917], ["O", 0.7898, 0.3383, 0.584], ["Ca", 0.8168, 0.5663, 0.8266], ["Ca", 0.1339, 0.6421, 0.9138], ["O", 0.9386, 0.8423, 0.6755], ["O", 0.5447, 0.0372, 0.4947], ["Al", 0.5357, 0.8401, 0.7671], ["O", 0.1086, 0.8332, 0.8554], ["Al", 0.0731, 0.7907, 0.7127], ["Al", 0.2403, 0.1662, 0.0312], ["O", 0.9712, 0.3118, 0.9826], ["Al", 0.6934, 0.7407, 0.9352], ["O", 0.7571, 0.8154, 0.0446], ["Al", 0.8315, 0.9443, 0.0413], ["O", 0.2397, 0.6522, 0.0777], ["O", 0.9609, 0.5565, 0.9575], ["O", 0.6818, 0.2011, 0.3989], ["O", 0.5418, 0.1875, 0.9814], ["Ca", 0.7919, 0.2404, 0.0137], ["O", 0.2171, 0.4663, 0.3198], ["O", 0.7172, 0.3994, 0.1061], ["Ca", 0.0589, 0.0306, 0.1303], ["O", 0.0842, 0.8351, 0.1682], ["O", 0.5039, 0.1595, 0.6958], ["O", 0.061, 0.0613, 0.7585], ["O", 0.623, 0.9537, 0.7242], ["Ca", 0.2509, 0.3687, 0.5027], ["O", 0.2223, 0.7221, 0.3254], ["O", 0.8728, 0.6988, 0.2451], ["Al", 0.5514, 0.5886, 0.3095], ["O", 0.3612, 0.1759, 0.4779], ["O", 0.6245, 0.483, 0.3806], ["Al", 0.3897, 0.9897, 0.1752], ["O", 0.0064, 0.5076, 0.4325], ["Ca", 0.3312, 0.7684, 0.6461], ["O", 0.4847, 0.9935, 0.2997], ["Ca", 0.5189, 0.5884, 0.8106], ["O", 0.6403, 0.1228, 0.2009], ["Ca", 0.3773, 0.7898, 0.964], ["Ca", 0.4092, 0.7944, 0.3229], ["O", 0.3381, 0.3342, 0.6721], ["O", 0.7249, 0.9646, 0.3657]]}, "run_times": ["r²SCAN and HSE06 on the channel's crystal in our DFT code (8 atoms): 26 s on 16 vCPUs (Intel Xeon).", "melt and quench of the insulator on the channel with PET-MAD, 10 runs (230 atoms): 615 to 1,868 s each on 16 vCPUs (AMD EPYC, Intel Xeon).", "r²SCAN relaxation of the stack in our DFT code, 10 runs (230 atoms): 117 to 334 s each on 16 vCPUs (AMD EPYC, Intel Xeon).", "melt, quench and vibrations of the glass with PET-MAD, on its energy's gradient, 6 runs (117 atoms): 3,481 to 6,362 s each on 4 vCPUs (AMD EPYC).", "r²SCAN relaxation of the glass in our DFT code, 6 runs (117 atoms): 161 to 256 s each on 16 vCPUs (AMD EPYC, Intel Xeon).", "levels of the glass in our DFT code, once with HSE06 and twice with dielectric-dependent PBE0, 6 runs (117 atoms): 196 to 390 s each on 16 vCPUs (AMD EPYC, Intel Xeon)."]}